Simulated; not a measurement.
{"formula": "Bi3AsS3", "space_group": "P2_1/m", "property": "Bader charges", "method": {"name": "r²SCAN+rVV10, with Bader's analysis of the density", "program": "our DFT code", "known_error": "In our tests on over 100 crystals, our DFT code's and VASP's mean charges of an element differed by 0.01 e in the median, and by about 0.3 e at most, in perchlorates, where our DFT code's match a calculation with all the electrons."}, "notes": ["Sites are numbered by element in the order of the structure's list, and are given only where an element's atoms differ by 0.05 e or more.", "A Bader charge is not an oxidation state: in a salt it's usually smaller, and in an alloy it also counts how the atoms share the space.", "Our own script averages the atoms' charges, and gives any maximum of the density on a bond between two like atoms of a non-metal or metalloid to those atoms.", "The values leave out spin–orbit coupling.", "The remaining notes are on the crystal's structure and ground state.", "Without spin–orbit coupling, the gap in r²SCAN+rVV10 of a compound of Pb, Bi or Po can be far wider than the real one, as it is in PbTe and Bi₂Te₃.", "With spin–orbit coupling a gap in r²SCAN+rVV10 is usually too narrow, so it needn't be nearer the real one than the gap without."], "caution": "The crystal's structure or ground state is in some doubt; see the notes after the results.", "structure": {"cell": {"a": 8.153, "b": 4.124, "c": 11.46, "beta": 100.09}, "sites": [["Bi", "2e", 0.093, 0.25, 0.3542], ["Bi", "2e", 0.6017, 0.25, 0.352], ["Bi", "2e", 0.7271, 0.25, 0.9003], ["As", "2e", 0.663, 0.25, 0.6447], ["S", "2e", 0.0447, 0.25, 0.1235], ["S", "2e", 0.1647, 0.25, 0.628], ["S", "2e", 0.5217, 0.25, 0.1249]], "relaxed_in": "r²SCAN+rVV10", "starting_structure": "a calculated one from the Alexandria database"}, "values": {"mean_charges_e": {"Bi": 1.16, "As": -0.8, "S": -0.89}, "charges_of_unlike_sites_e": {"Bi1": 1.09, "Bi2": 1.12, "Bi3": 1.27, "S1": -0.88, "S2": -0.93, "S3": -0.86}, "mean_basin_volumes_Å3": {"Bi": 24.0, "As": 27.5, "S": 29.8}}, "ground_state": {"method": "r²SCAN+rVV10", "program": "our DFT code", "energy_above_hull_meV_per_atom": 66, "magnetic_order": "none"}, "notes_on_the_results": {"notes": ["The remaining notes are on the crystal's structure and ground state.", "The crystal's relaxation moved far from the starting structure."]}, "run_times": {"this_property": ["Our DFT code, r²SCAN+rVV10 single point with Bader charges (14 atoms, 100 k-points): 13 s on 16 vCPUs (Intel Xeon)."]}}